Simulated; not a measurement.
{"formula": "Ca2Au5Ga3", "space_group": "P-4m2", "property": "orbital make-up of the electronic states", "method": {"name": "r²SCAN, with Löwdin's projections of the states", "program": "our DFT code", "known_error": "In our tests on 61 crystals, our DFT code and VASP agreed within 0.05 eV on a centre and 1 point on a share nine times in ten, but another choice of orbitals often changes a share by 10 to 60% of itself, and typically moves a centre by 0.1 eV, or by 0.3 for an early metal's d and 0.7 for a metal's p."}, "notes": ["Our DFT code projects the states on free atoms' orbitals, made orthogonal by Löwdin's method, and our own script averages over energy, so counts and shares are approximate.", "A shell's centre is the mean energy of the middle 80% of its filled states, over all its element's atoms, and its marks are the means around their 10% and 90% points. Its count includes its share of the bonds, so a formally empty shell has one too.", "Energies are from the Fermi level, and states are counted down to −12 eV, or −17 for Ga 4s and Ga 4p. A shell may have gaps between its marks, so its centre is a mean and needn't be a level. Weight in a distant band can pull a mark far out, and the centre too.", "Densities of states are of both spins, and are converged to about 5%, except beside narrow peaks and in dips. Those at the Fermi level are averaged over about 0.1 eV, so beside a steep edge they take in its tail.", "The rest of the states lies in shells that aren't named, such as most elements' outer s, or in no orbital, as between the atoms. Most metals' empty p shells aren't projected on, so their neighbours' counts and shares take in part of that weight.", "The empty d shell of Ca is projected on for the shares, and not for the counts.", "The d shell of Ca is wide enough to take in part of the neighbours' states, so its weight at the Fermi level can be too high.", "These states are calculated without spin–orbit coupling, which would split Au 5d."], "structure": {"cell": {"a": 4.181, "c": 11.707}, "sites": [["Ca", "2g", 0, 0.5, 0.2493], ["Au", "1a", 0, 0, 0], ["Au", "1b", 0.5, 0.5, 0], ["Au", "1c", 0.5, 0.5, 0.5], ["Au", "2g", 0, 0.5, 0.8402], ["Ga", "1d", 0, 0, 0.5], ["Ga", "2g", 0, 0.5, 0.6305]], "relaxed_in": "r²SCAN", "starting_structure": "a calculated one from the Alexandria database"}, "values": {"filled_shells": {"Au 5d": {"electrons_per_atom": 9.7, "centre_eV": -4.8, "lower_mark_eV": -6.2, "upper_mark_eV": -3.0}, "Ga 4s": {"electrons_per_atom": 1.2, "centre_eV": -6.86, "lower_mark_eV": -9.9, "upper_mark_eV": -2.0}, "Ga 4p": {"electrons_per_atom": 2.5, "centre_eV": -3.44, "lower_mark_eV": -7.7, "upper_mark_eV": -0.7}}, "states_at_the_fermi_level_per_eV_per_atom": 0.32, "mean_states_per_eV_per_atom_in_ranges_from_the_fermi_level": {"−1.5 to 0 eV": 0.33, "−0.3 to 0 eV": 0.29, "0 to 0.3 eV": 0.36, "0 to 1.5 eV": 0.37}, "shares_at_the_fermi_level_percent": {"Ga 4p": 27, "Ca 3d": 21, "Au 5d": 12, "Ga 4s": 5, "the rest": 35}, "states_at_the_fermi_level_per_eV_per_atom_of_its_element": {"Ca 3d": 0.35, "Au 5d": 0.076, "Ga 4s": 0.059, "Ga 4p": 0.29}}, "ground_state": {"method": "r²SCAN", "program": "our DFT code", "energy_above_hull_meV_per_atom": 78, "magnetic_order": "none"}, "notes_on_the_results": {"notes": ["Within 1.5 eV of the Fermi level the density of states, per eV and atom and averaged over about 0.1 eV, is highest (0.48) at −1.35 eV. Within 1.5 eV of the Fermi level it is lowest (0.26) at −0.30 eV."]}, "run_times": {"this_property": ["Our DFT code, r²SCAN single point with density of states, 2 runs (10 atoms, 243 k-points, 1,536-point k-mesh for the density of states): 26 to 58 s each on 16 vCPUs.", "Of these, the runs added for the analysis of the shells (methods run: r²SCAN) used 15 vCPU-minutes.", "Of these, the runs added for the analysis of the Fermi level (methods run: r²SCAN) used 6.9 vCPU-minutes.", "A calculation may also rest on runs that weren't added for it."]}}